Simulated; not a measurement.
{"series": "added HX (4.6 per nm², or 1/4 for each (1×1) cell of the unreconstructed face), on diamond(111), with one H on each top C atom", "what_changes": "the halogen X", "about": "These values are gathered from the members' own records, and the series may have further members that aren't given here. A pair of members is compared in the methods that have both. The methods disagree on it if two put it in opposite orders, each by more than any stated margin, and it's otherwise too close to tell if one is within that margin. Signs are counted likewise. A percentage is null where the mean size is within the margin. Agreement between methods doesn't show that they're right.", "quantities": [{"quantity": "the mean energy of HX(g) → HX(surface, split or whole), in eV", "methods_and_checks": ["r²SCAN+rVV10, on the lowest structures that a search on learned potentials and DFT's relaxations found. A mean or a change counts from the starting surface. RPBE, rev-vdW-DF2 and HSE06 are single points on the r²SCAN+rVV10 structures and lattice, and of those only rev-vdW-DF2 has dispersion. The cell keeps the untreated lattice, so a modified layer can be strained. Energies have no zero-point, thermal or spin–orbit terms, and none is a barrier. Against measurements, r²SCAN+rVV10 overbound atoms on metals by a mean 12% of their bonds (28% for halogens), where RPBE erred by 5%, and its shifts of levels were off by 38%. Both missed our marks. No binding energy was checked on a semiconductor."], "members": [{"member": "F", "note": "Back bonds broken in the cell: 1. Added atoms that lie beneath a neighbour, other than H on N, O or a halogen: 0. Still whole: 3 of the 4 HF. A whole HF that only dispersion holds didn't count, and would probably be lower.", "r²SCAN+rVV10": 0.31, "RPBE": 0.58, "rev-vdW-DF2": 0.35, "HSE06": 0.49}, {"member": "Cl", "note": "Back bonds broken in the cell: 1. Added atoms that lie beneath a neighbour, other than H on N, O or a halogen: 0. Still whole: 3 of the 4 HCl. A whole HCl that only dispersion holds didn't count, and would probably be lower. DFT also reached a lower structure, which doesn't count, as Cl and HCl had come off it. The lowest that doesn't count lies 0.39 eV a cell below this one (21% of the first reaction's size).", "r²SCAN+rVV10": 0.47, "RPBE": 0.78, "rev-vdW-DF2": 0.48, "HSE06": 0.71}], "agreement": {"margin": 0.03, "all methods": {"on_each_member's_sign": {"agree": 2, "disagree": 0}, "on_each_pair's_order": {"agree": 1, "disagree": 0}}, "RPBE against r²SCAN+rVV10": {"on_each_member's_sign": {"agree": 2, "disagree": 0}, "on_each_pair's_order": {"agree": 1, "disagree": 0}, "mean_difference": 0.29, "mean_absolute_difference_as_percent_of_the_mean_size": 74.4, "mean_absolute_difference_in_changes_between_members_as_percent_of_their_mean_size": 25.0}, "rev-vdW-DF2 against r²SCAN+rVV10": {"on_each_member's_sign": {"agree": 2, "disagree": 0}, "on_each_pair's_order": {"agree": 1, "disagree": 0}, "mean_difference": 0.025, "mean_absolute_difference_as_percent_of_the_mean_size": 6.4, "mean_absolute_difference_in_changes_between_members_as_percent_of_their_mean_size": 18.7}, "HSE06 against r²SCAN+rVV10": {"on_each_member's_sign": {"agree": 2, "disagree": 0}, "on_each_pair's_order": {"agree": 1, "disagree": 0}, "mean_difference": 0.21, "mean_absolute_difference_as_percent_of_the_mean_size": 53.8, "mean_absolute_difference_in_changes_between_members_as_percent_of_their_mean_size": 37.5}}}, {"quantity": "the rise of the vacuum level over the slab's inside, in eV", "methods_and_checks": ["r²SCAN+rVV10, on the lowest structures that a search on learned potentials and DFT's relaxations found. A mean or a change counts from the starting surface. RPBE, rev-vdW-DF2 and HSE06 are single points on the r²SCAN+rVV10 structures and lattice, and of those only rev-vdW-DF2 has dispersion. The cell keeps the untreated lattice, so a modified layer can be strained. Energies have no zero-point, thermal or spin–orbit terms, and none is a barrier. Against measurements, r²SCAN+rVV10 overbound atoms on metals by a mean 12% of their bonds (28% for halogens), where RPBE erred by 5%, and its shifts of levels were off by 38%. Both missed our marks. No binding energy was checked on a semiconductor. A rebuilt layer's shift of levels depends on the structure that its search ended in, which all the methods share. In 76 such layers a second search moved it by a mean 22% (0.24 eV) in r²SCAN+rVV10, and by up to 2 eV, with a change of sign. It moved 78 plain overlayers' shifts by a mean 4%, and seven of those by 0.05 to 0.5 eV."], "members": [{"member": "F", "RPBE": 0.99, "rev-vdW-DF2": 0.97, "HSE06": 1.04}, {"member": "Cl", "RPBE": 1.27, "rev-vdW-DF2": 1.21, "HSE06": 1.31}]}]}